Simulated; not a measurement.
{"formula": "IrAuZn2", "space_group": "P4/mmm", "property": "orbital make-up of the electronic states", "method": {"name": "r²SCAN, with Löwdin's projections of the states", "program": "our DFT code", "known_error": "In our tests on 61 crystals, our DFT code and VASP agreed within 0.05 eV on a centre and 1 point on a share nine times in ten, but another choice of orbitals often changes a share by 10 to 60% of itself, and typically moves a centre by 0.1 eV, or by 0.3 for an early metal's d and 0.7 for a metal's p."}, "notes": ["Our DFT code projects the states on free atoms' orbitals, made orthogonal by Löwdin's method, and our own script averages over energy, so counts and shares are approximate.", "A shell's centre is the mean energy of the middle 80% of its filled states, over all its element's atoms, and its marks are the means around their 10% and 90% points. Its count includes its share of the bonds, so a formally empty shell has one too.", "In our tests against measurement (in arXiv:1505.05245 and arXiv:2007.11150), r²SCAN put the d states of Zn and Cd 1.6 to 3.2 eV too high.", "Energies are from the Fermi level, and states are counted down to −12 eV, or −17 for Zn 3d. A shell may have gaps between its marks, so its centre is a mean and needn't be a level. Weight in a distant band can pull a mark far out, and the centre too.", "Densities of states are of both spins, and are converged to about 5%, except beside narrow peaks and in dips. Those at the Fermi level are averaged over about 0.1 eV, so beside a steep edge they take in its tail.", "These states are calculated without spin–orbit coupling, which would split Au 5d and Ir 5d."], "caution": "Some of these results are doubtful; see the notes after them.", "structure": {"cell": {"a": 4.062, "c": 3.49}, "sites": [["Ir", "1a", 0, 0, 0], ["Au", "1c", 0.5, 0.5, 0], ["Zn", "2e", 0, 0.5, 0.5]], "relaxed_in": "r²SCAN", "starting_structure": "a calculated one from the Alexandria database"}, "values": {"filled_shells": {"Ir 5d": {"electrons_per_atom": 8.6, "centre_eV": -2.56, "lower_mark_eV": -6.0, "upper_mark_eV": -1.0}, "Au 5d": {"electrons_per_atom": 9.7, "centre_eV": -5.52, "lower_mark_eV": -7.7, "upper_mark_eV": -3.2}, "Zn 3d": {"electrons_per_atom": 10.0, "centre_eV": -7.65, "lower_mark_eV": -8.2, "upper_mark_eV": -6.5}}, "states_at_the_fermi_level_per_eV_per_atom": 0.23, "mean_states_per_eV_per_atom_in_ranges_from_the_fermi_level": {"−1.5 to 0 eV": 0.37, "−0.3 to 0 eV": 0.22, "0 to 0.3 eV": 0.25, "0 to 1.5 eV": 0.31}, "shares_at_the_fermi_level_percent": {"Ir 5d": 46, "Au 5d": 3, "Zn 3d": 2, "the rest": 49}, "states_at_the_fermi_level_per_eV_per_atom_of_its_element": {"Ir 5d": 0.42, "Au 5d": 0.029, "Zn 3d": 0.008}}, "ground_state": {"method": "r²SCAN", "program": "our DFT code", "energy_above_hull_meV_per_atom": 7, "magnetic_order": "none"}, "notes_on_the_results": {"notes": ["Within 1.5 eV of the Fermi level the density of states, per eV and atom and averaged over about 0.1 eV, is highest (0.62) at −1.45 eV. Within 1.5 eV of the Fermi level it is lowest (0.21) at −0.05 eV.", "The rest of the states lies in shells that aren't named, such as most elements' outer s, or in no orbital, as between the atoms. At the Fermi level it is so large that the named shells are a poor description. Most metals' empty p shells aren't projected on, so their neighbours' counts and shares take in part of that weight."]}, "run_times": {"this_property": ["Our DFT code, r²SCAN single point with density of states (4 atoms, 810 k-points, 4,864-point k-mesh for the density of states): 20 s on 4 vCPUs (AMD EPYC)."]}}